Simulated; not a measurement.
{"step": "Pt(CH3)(cod)* → Pt(cod)* + CH3*", "abbreviations": {"cod": "1,5-cyclooctadiene, C8H12"}, "face": "Pt(111)", "about": "Part of a network of reactions for the thermal atomic layer deposition of Pt on itself. The slab was cut from the crystal at rev-vdW-DF2's lattice (a = 3.954 Å), and is 6.8 Å thick, with its lowest 50% of atoms held. In rev-vdW-DF2's tests of this slab with Cl, CO and an adatom, a finer k-mesh than the energies' moved an energy of adsorption by up to 0.02 eV (1.5%), a wider cell (where the site was the same) by 0.03 eV (1.7%), and more held layers by 0.04 eV (2.7%), where the percentages are of those energies' mean size.", "method": "Plane-wave PAW DFT in our DFT code. rev-vdW-DF2 made the structures and vibrations, from starts that learned potentials proposed, and r²SCAN+rVV10, optB88-vdW and RPBE are single points on those structures. optB88-vdW is close kin to rev-vdW-DF2, so their agreement shows little, and RPBE has no dispersion, so it binds large fragments too weakly. A star marks what is adsorbed. Each fragment is alone in its cell on a clean face, where a film that grows is crowded and rough. Energies are electronic, with no zero-point energy unless they say so. The slab is Pt100, with its lowest 50 atoms held, in a cell of 1.69 nm² by 25 Å, with a dipole correction. Its k-mesh is 2×2 shifted for structures and 2×2 shifted for energies, which are extrapolated from a Gaussian smearing of 0.2 eV. Each energy had a search for lower electronic states. rev-vdW-DF2's also tested for a magnet, and the other methods have spin only where it found one. Wavenumbers are with the slab held still, so by the reduced mass the stretch of a bond to one of its atoms is too low, by up to about half where that atom is much the lighter. Reactants and products are each at their lowest found, and apart, from runs that aren't among those timed here. Atoms count as bonded within 1.22 times the sum of their covalent radii plus 0.1 Å, and hollows of different stacking aren't told apart.", "search": "The learned potential PET-MAD began 18 scans and 40 guesses with the bonds half made, and refined the lowest, which it also tried at 24 other places. Another learned potential climbed from 32 copies of the lowest tops. DFT tried 4 of the lowest paths, and a lower one may exist. Moves between sites and conformers are taken to be faster than the step. One calculator jumped between all these structures, which is the likely cause of any warning on its trajectory's energy.", "known_errors": ["Against 15 barriers of small molecules on Ru, Rh, Ir and NiAl, derived from measurements (three are those of functionals that match molecular beams, one of them RPBE), the mean absolute error was 0.41 eV (46% of the mean size) in rev-vdW-DF2, 0.50 (55%) in r²SCAN+rVV10, 0.35 (39%) in optB88-vdW and 0.16 (18%) in RPBE. On average rev-vdW-DF2 put the 7 from the gas 0.56 eV (77%) too low, the 5 splittings on the surface 0.29 eV (31%) too low and the 3 recombinations 0.28 eV (22%) too high. In rev-vdW-DF2, 29 differences between them of over 0.2 eV (0.87 on average) were 58% off, and 86% had the right sign. So rev-vdW-DF2 missed our pass mark (0.2 eV and 25%, with differences under 50% off and 85% right in sign). RPBE met it. Trends between faces are barely tested. No measured case had a halogen, a precursor or a large ligand, or was on Mo or a silicide.", "In all 26 whole reactions that were checked against tabulated enthalpies (of metal halides, carbonyls and RuO₄), all four methods put the way from the gaseous precursor to the film too far uphill, by a mean 1.6 to 1.9 eV a molecule (47% to 57% of the mean size). Their spread doesn't show this error, and how it's shared among the steps is unknown.", "A random 162 steps were searched again on PET-MAD alone, about three times as hard and from another seed. In rev-vdW-DF2 its top was over 0.1 eV lower (about 14% of a typical barrier) in 24, and that much higher in 11. Only 10 of the lower ones were converged saddles that lead to the products, and those were at most 0.5 eV lower.", "As a test of the program alone, VASP made r²SCAN+rVV10 single points on the same structures for 1099 steps of smaller fragments without spin. Its barriers differed from our DFT code's by a mean 0.004 eV (0.6% of their mean size), and by at most 0.03."], "outcome": "The top is a saddle that was converged on DFT's forces, with a negative curvature along its mode. DFT relaxations from its two sides gave the structures before and after it. Those could stop at 0.05 eV/Å, so either may be a shelf and no true minimum.", "top_above_the_reactants_eV": {"rev-vdW-DF2": 0.45, "r²SCAN+rVV10": 0.5, "optB88-vdW": 0.5, "RPBE": 0.34, "range": "0.16 eV, 36% of their mean size (0.05 eV without RPBE)"}, "reaction_energy_eV": {"rev-vdW-DF2": -0.84, "r²SCAN+rVV10": -0.84, "optB88-vdW": -0.84, "RPBE": -1.31, "range": "0.47 eV, 49% of their mean size (0.00 eV without RPBE)", "signs": "agree"}, "rates": {"about": "By transition-state theory, at kT/h over the highest in free energy of the top and the two sides, with no tunnelling, diffusion or count of equivalent paths. Where two fragments meet, a constant is per site, and is to be multiplied by both coverages. The adsorbate's atoms vibrate harmonically on a rigid slab, with imaginary modes and those under 50 cm⁻¹ raised to that, which understates the entropy of what is loosely bound.", "°C": [200, 300, 400], "forward": {"rev-vdW-DF2_zero_point_change_to_the_top_eV": -0.06, "rev-vdW-DF2_prefactor_over_the_top_at_300_°C_per_s": "1.4e+13", "log10_rate_constant_per_s": {"rev-vdW-DF2": [9.0, 9.8, 10.3], "r²SCAN+rVV10": [8.4, 9.3, 9.9], "optB88-vdW": [8.4, 9.3, 9.9], "RPBE": [10.1, 10.7, 11.1], "range": [1.7, 1.4, 1.2], "range_without_RPBE": [0.6, 0.5, 0.4]}}, "backward": {"rev-vdW-DF2_zero_point_change_to_the_top_eV": -0.08, "rev-vdW-DF2_prefactor_over_the_top_at_300_°C_per_s": "5.3e+11", "log10_rate_constant_per_s": {"rev-vdW-DF2": [-1.1, 1.1, 2.7], "r²SCAN+rVV10": [-1.8, 0.6, 2.3], "optB88-vdW": [-1.7, 0.7, 2.3], "RPBE": [-5.1, -2.2, -0.1], "range": [4.0, 3.3, 2.8], "range_without_RPBE": [0.7, 0.5, 0.4]}}}, "in_rev-vdW-DF2": {"apart": {"Pt(CH3)(cod)*": "Pt to 3 Pt; C to 1 Pt", "Pt(cod)*": "Pt to 3 Pt", "CH3*": "C to 1 Pt"}, "along_the_path": {"before": {"eV_against_the_top_on_the_structures_mesh": -0.35, "parting_Pt1–C2_Å": 2.16, "bonded": "Pt to 3 Pt"}, "top": {"eV_against_the_top_on_the_structures_mesh": 0.0, "parting_Pt1–C2_Å": 2.28, "bonded": "Pt to 3 Pt; C to 1 Pt; H to 1 Pt"}, "after": {"eV_against_the_top_on_the_structures_mesh": -1.21, "parting_Pt1–C2_Å": 3.49, "bonded": "Pt to 3 Pt; C to 1 Pt"}}, "at_the_top": {"bonds_to_the_slab_Å": {"Pt1–Pt(s)": [2.58, 2.59, 2.77], "C2–Pt(s)": [2.39], "H5–Pt(s)": [1.83]}, "own_bonds_Å": {"Pt1–C2": 2.28, "C2–H5": 1.17, "Pt1–C6": 2.25, "Pt1–C8": 2.27, "C6–C8": 1.4, "C8–C10": 1.51, "C10–C13": 1.54, "Pt1–C16": 2.25, "C13–C16": 1.51, "Pt1–C18": 2.26, "C16–C18": 1.4, "C18–C20": 1.52, "C6–C23": 1.51, "C20–C23": 1.54}, "bader_charge_e": 0.47, "bader_charges_e": {"Pt1": 0.28, "C2": -0.2, "C6": -0.06, "C8": -0.06, "C10": 0.05, "C13": 0.04, "C16": -0.06, "C18": -0.07, "C20": 0.05, "C23": 0.06}, "work_function_eV": {"clean": 5.94, "with_it": 4.57}, "d_band_centre_of_the_bonded_atoms_when_clean_eV": -2.17, "largest_move_of_a_slab_atom_Å": 0.15, "wavenumbers_cm-1": "168i 53 56 70 83 105 118 140 170 191 219 228 243 264 278 289 340 399 437 482 539 656 673 676 698 767 787 822 825 847 851 876 959 964 976 979 1002 1050 1077 1152 1165 1174 1205 1218 1226 1232 1266 1284 1291 1321 1328 1357 1362 1405 1425 1436 1446 1460 1473 1484 2141 2898 2914 2927 2939 2944 2958 2963 2974 2985 2986 2998 3030 3047 3093", "structure_Å": "Pt1 0.00 0.00 2.06; C2 -0.04 2.25 2.43; H3 -1.02 2.40 2.90; H4 0.80 2.32 3.12; H5 0.13 3.28 1.89; C6 -1.54 -0.07 3.69; H7 -2.38 0.53 3.31; C8 -1.42 -1.37 3.18; H9 -2.15 -1.66 2.42; C10 -0.69 -2.51 3.87; H11 -0.82 -2.40 4.96; H12 -1.19 -3.45 3.58; C13 0.80 -2.62 3.50; H14 0.91 -3.28 2.63; H15 1.37 -3.10 4.33; C16 1.47 -1.31 3.16; H17 2.33 -1.40 2.49; C18 1.34 -0.12 3.88; H19 2.10 0.64 3.70; C20 0.55 -0.01 5.17; H21 0.59 -0.98 5.69; H22 1.05 0.71 5.83; C23 -0.92 0.42 4.98; H24 -1.54 0.08 5.83; H25 -0.98 1.52 5.00; Pt(s) 0.02 -1.93 0.06; Pt(s) -1.48 0.49 0.00; Pt(s) 1.52 0.48 0.02; Pt(s) 0.03 2.84 0.12"}}, "notes": ["Whatever has over nine atoms other than H is in a wider cell than the rest. Each energy is taken against its own cell's clean slab."], "run_times": ["a search for a fragment's poses with the learned potential PET-MAD (125 atoms): 1,236 s on 16 vCPUs (AMD EPYC).", "a search for a step's saddles with the learned potential PET-MAD (125 atoms): 2,832 s on 16 vCPUs (Intel Xeon).", "rev-vdW-DF2 search for a saddle and its ends in our DFT code, with the learned potential PET-MAD choosing the steps, 2 runs (125 atoms): 2,008 to 2,708 s each on 16 vCPUs (AMD EPYC, Intel Xeon).", "rev-vdW-DF2 relaxation of a slab in our DFT code (100 atoms): 124 s on 16 vCPUs (Intel Xeon).", "rev-vdW-DF2 single point on a slab in our DFT code, with a search for lower electronic states, 3 runs (100 to 125 atoms): 39 to 830 s each on 16 vCPUs (AMD EPYC).", "r²SCAN+rVV10 single point on a slab in our DFT code, with a search for lower electronic states, 2 runs (100 to 125 atoms): 258 to 832 s each on 16 vCPUs (AMD EPYC, Intel Xeon).", "optB88-vdW single point on a slab in our DFT code, with a search for lower electronic states, 2 runs (100 to 125 atoms): 69 to 83 s each on 16 vCPUs (AMD EPYC).", "RPBE single point on a slab in our DFT code, with a search for lower electronic states, 2 runs (100 to 125 atoms): 86 to 174 s each on 16 vCPUs (AMD EPYC, Intel Xeon).", "searches for saddles and their ends with a learned potential, and not DFT (125 atoms): 25 s on one shared H100.", "rev-vdW-DF2 force constants of an adsorbate by finite differences in our DFT code, 5 runs (125 atoms): 1,170 to 2,574 s each on 16 vCPUs (AMD EPYC, Intel Xeon)."]}